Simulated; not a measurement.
{"formula": "Re6P13", "space_group": "R-3", "property": "orbital make-up of the electronic states", "method": {"name": "r²SCAN, with Löwdin's projections of the states", "program": "our DFT code", "known_error": "In our tests on 61 crystals, our DFT code and VASP agreed within 0.05 eV on a centre and 1 point on a share nine times in ten, but another choice of orbitals often changes a share by 10 to 60% of itself, and typically moves a centre by 0.1 eV, or by 0.3 for an early metal's d and 0.7 for a metal's p."}, "notes": ["Our DFT code projects the states on free atoms' orbitals, made orthogonal by Löwdin's method, and our own script averages over energy, so counts and shares are approximate.", "A shell's centre is the mean energy of the middle 80% of its filled states, over all its element's atoms, and its marks are the means around their 10% and 90% points. Its count includes its share of the bonds, so a formally empty shell has one too.", "Energies are from the Fermi level, and states are counted down to −12 eV, or −17 for P 3p. A shell may have gaps between its marks, so its centre is a mean and needn't be a level. Weight in a distant band can pull a mark far out, and the centre too.", "Densities of states are of both spins, and are converged to about 5%, except beside narrow peaks and in dips. Those at the Fermi level are averaged over about 0.1 eV, so beside a steep edge they take in its tail.", "The rest of the states lies in shells that aren't named, such as most elements' outer s, or in no orbital, as between the atoms. Most metals' empty p shells aren't projected on, so their neighbours' counts and shares take in part of that weight.", "These states are calculated without spin–orbit coupling, which would split Re 5d."], "values": {"filled_shells": {"Re 5d": {"electrons_per_atom": 6.1, "centre_eV": -3.03, "lower_mark_eV": -7.0, "upper_mark_eV": -0.7}, "P 3p": {"electrons_per_atom": 3.4, "centre_eV": -4.1, "lower_mark_eV": -8.5, "upper_mark_eV": -1.2}}, "states_at_the_fermi_level_per_eV_per_atom": 0.38, "mean_states_per_eV_per_atom_in_ranges_from_the_fermi_level": {"−1.5 to 0 eV": 0.53, "−0.3 to 0 eV": 0.37, "0 to 0.3 eV": 0.34, "0 to 1.5 eV": 0.14}, "shares_at_the_fermi_level_percent": {"Re 5d": 70, "P 3p": 23, "the rest": 7}, "states_at_the_fermi_level_per_eV_per_atom_of_its_element": {"Re 5d": 0.84, "P 3p": 0.13}}, "structure": {"cell": {"a": 15.699, "c": 8.357}, "sites": [["Re", "18f", 0.023, 0.4669, 0.1458], ["Re", "18f", 0.0415, 0.1869, 0.1892], ["P", "6c", 0, 0, 0.1311], ["P", "18f", 0.0111, 0.8125, 0.0865], ["P", "18f", 0.0144, 0.6135, 0.1052], ["P", "18f", 0.0509, 0.142, 0.4454], ["P", "18f", 0.0716, 0.5315, 0.4286]], "relaxed_in": "r²SCAN", "starting_structure": "a calculated one from the Materials Project"}, "ground_state": {"method": "r²SCAN", "program": "our DFT code", "energy_above_hull_meV_per_atom": 3, "magnetic_order": "none"}, "notes_on_the_results": {"notes": ["Within 1.5 eV of the Fermi level the density of states, per eV and atom and averaged over about 0.1 eV, is highest (0.70) at −1.00 eV. Unaveraged, it is under 0.002, as in a gap or a very light band, from about +0.32 to +1.07 eV.", "The remaining notes are on the crystal's structure and ground state.", "The ground state's Fermi level lies about 0.3 eV below a gap of about 0.7 eV, with 4 holes between them for every 38 atoms."]}, "run_times": {"this_property": ["Our DFT code, r²SCAN single point with density of states (38 atoms, 5×5×5 k-mesh, 9×9×9 k-mesh for the density of states): 2.2 min on 16 vCPUs (AMD EPYC)."]}}